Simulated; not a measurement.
{"formula": "ZnInGaTe2Se2", "space_group": "C2", "property": "band gap under pressure", "method": {"name": "r²SCAN+rVV10, from cells of slightly less and more volume with the shape and atoms relaxed, at 0 K", "program": "dft", "known_error": "In our tests of r²SCAN on nine mostly stiff crystals without moments, the gap's dE/d ln V was on average 1.0 eV from the measured one and its dE/dP 7 meV per GPa, though a soft crystal's error per GPa can be many times that."}, "notes": ["The slopes leave out spin–orbit coupling, which can change them.", "The remaining notes are on the crystal's structure and ground state.", "The gap in r²SCAN+rVV10 is typically 20 to 30% too narrow, by our tests.", "With spin–orbit coupling a gap in r²SCAN+rVV10 is usually too narrow, so it needn't be nearer the real one than the gap without."], "caution": "Some of these results are doubtful; see the notes after them.", "values": {"gap_slope_with_pressure_meV_per_GPa": 6.0, "gap_slope_with_log_volume_eV": -0.23, "least_direct_gap_slope_with_log_volume_eV": -1.89, "hydrostatic_bulk_modulus_GPa": 37.7}, "structure": {"cell": {"a": 8.259, "b": 11.351, "c": 5.954, "beta": 133.82}, "sites": [["Zn", "2a", 0, 0, 0], ["In", "2a", 0, 0.503, 0], ["Ga", "2b", 0, 0.7655, 0.5], ["Te", "4c", 0.2184, 0.1463, 0.4764], ["Se", "4c", 0.2372, 0.8701, 0.9943]], "relaxed_in": "r²SCAN+rVV10", "starting_structure": "a calculated one from the Open Quantum Materials Database"}, "ground_state": {"method": "r²SCAN+rVV10", "program": "dft", "energy_above_hull_meV_per_atom": 28, "band_gap_eV": 1.32, "band_gap_with_spin_orbit_eV": 1.19, "magnetic_order": "none"}, "notes_on_the_results": {"notes": ["With 2% less and more volume (steps of 0.02 in ln V), and the shape and atoms relaxed, the pressure changes by +0.79 and −0.72 GPa, which is a bulk modulus of 37.7 GPa. Each 1% of volume changes a by 0.29%, b by 0.32% and c by 0.35%, and the angles too.", "The r²SCAN+rVV10 gap changes by +1 meV when squeezed and by −8 meV when stretched, so dE/d ln V is −0.23 eV and dE/dP is 6.0 meV per GPa. The two sides differ, so that slope is rough.", "The least direct gap changes by +35 meV when squeezed and by −40 meV when stretched, so its dE/d ln V is −1.89 eV and its dE/dP is 50.2 meV per GPa.", "A slope of under 1 eV in the volume is within the method's error, so even its sign is unsure."]}, "run_times": {"this_property": ["r²SCAN+rVV10 relaxation in a fixed cell, 9 runs (7 atoms, 200 k-points): from 11 s (1 step) to 37 s (5 steps) on 16 vCPUs (AMD EPYC), summing to 3.4 min.", "r²SCAN+rVV10 single point with band energies, 3 runs (7 atoms, 48 k-points, bands at 51 k-points): 18 to 20 s each on 4 vCPUs (AMD EPYC), summing to 57 s.", "Together these used 58 vCPU-minutes."]}}